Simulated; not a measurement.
{"material": "amorphous SiO₂/largely crystalline HfO₂ with an oxide layer of 75% C and 25% Ag", "family": "dipole layers between amorphous silica and largely crystalline hafnia", "design": {"dopant": "C", "codopant": "Ag", "share": 25}, "added_cations_1e14_per_cm2": {"Ag": 1.81, "C": 5.44}, "method": "Learned potentials made this structure. NEP89 quenched the two films, and PET-MAD relaxed them, and then, with every mass set to 25 u, melted the middle of the stack at 5000 K, held it at 3200 K for 4.5 ps, cooled it to 1400 K in 9 ps and then to 100 K, and relaxed it. r²SCAN at 500 eV (PAW, Γ point, dipole correction) then relaxed it for up to 12 steps, towards 0.12 eV/Å. Atoms tagged 0 stayed where the potentials put them, and those tagged 2 moved as one body. The undoped stacks' and crystalline oxides' values were calculated beforehand in the DFT code, with the same PAW files. A threshold shift is the vacuum step of a blank, which is the same stack with a layer of HfO₂, less this stack's. In trials with C alone, no chain of bonds joined the silica to the hafnia in 12 of 16 cells. The shift of such a cell is that of two separate faces with the oxide between them, and not of a bonded gate stack. About half of the carbon was free CO₂.", "check_against_measurements": "This method missed its check: for six elements, differences between mean shifts were 0.32 V off, where 0.25 was allowed and predicting no change gives 0.44. That supports a large change's direction, and not its size. The other quantities are unchecked. No measured shift was compared for Ag. No measured shift was compared for C.", "limits": "There is no silicon channel, gate metal or fixed charge, and the layer was put at the interface by hand. The potentials have no explicit long-range electrostatics. PET-MAD's energies favour large dipoles more than r²SCAN's do, so it probably exaggerates differences between layers. The slab's free faces can set its gap. The melt's height is fixed by an assumed volume for each oxide, which the added thickness mostly repeats.", "note": "This is one small glass. Its step scatters from glass to glass by 0.6 to 1.2 V, depending on the layer, so only the mean of many is a prediction. A state's shares are as the DFT code divides it among the atoms, and another division would give other shares.", "zero_of_the_shifts": "The blank only adds HfO₂ to HfO₂, which should shift nothing, yet its vacuum step lies 0.26 ± 0.05 V from that of the stack with no layer, for an unknown cause. So the zero of these shifts is unsure by about that much, and those from the blank were mostly more negative than the measured ones.", "threshold_shift_of_all_cells_V": {"mean": -0.97, "standard_error": 0.121, "cells": 117, "mean_from_the_stack_with_no_layer": -0.696}, "r2SCAN": {"vacuum_step_hafnia_less_silica_eV": -1.207, "slab_gap_eV": 3.762, "highest_filled_state_shares": {"O": 0.45, "Si": 0.0, "Hf": 0.03, "C": 0.01, "Ag": 0.51}, "lowest_empty_state_shares": {"O": 0.51, "Si": 0.0, "Hf": 0.29, "C": 0.04, "Ag": 0.15}, "threshold_shift_V": -0.176, "largest_force_left_eV_per_angstrom": 0.088, "dopants": {"Ag": {"effective_coordination_number": 3.44, "oxygen_bond_angstrom": 2.344, "share_of_its_oxygens_on_Si": 0.0, "share_of_its_oxygens_on_Hf": 0.62}, "C": {"effective_coordination_number": 2.15, "oxygen_bond_angstrom": 1.181, "share_of_its_oxygens_on_Si": 0.0, "share_of_its_oxygens_on_Hf": 0.15}}, "Si_O_Si_bridges": 47, "oxygens_on_one_Si": 2, "O_O_bonds": 0}, "structure_from_the_learned_potentials": {"cell_angstrom": [10.5, 10.5, 30.0], "elements": "O O O O O O O O Si O Si O O O Si O Si O O Si O Si O O Si Si Si O O O Si O O O Si O Si O O O Si O O O O O O O O Si Si Si Si O Si O O O O Si O O Si O Si O Si O O O Si Si Hf O O Hf Hf O O O O Hf O O O O O Hf O Hf O O O O Hf O O Hf O Hf O Hf O O O O O O Hf O O O O Hf Hf Hf O Hf O O Hf O O O Hf O Hf O O O Hf Hf O O Hf O Hf O O O Hf O Hf O C Ag O O C O O C O C O C Ag O O O C O O O O", "tags": "001010101101101100101000000111100101010101101000101000101111001110101011212122221212212111121121211212122211222212112122112122122122112111121211111111111111111111111", "positions_angstrom": [[5.346, 7.885, 5.57], [6.791, 5.822, 5.971], [7.417, 8.359, 12.936], [0.037, 2.566, 6.786], [6.297, 5.911, 12.287], [3.437, 4.273, 8.205], [8.75, 5.195, 12.228], [1.665, 0.792, 5.818], [3.869, 8.632, 11.491], [6.571, 0.982, 10.405], [1.586, 2.216, 6.58], [7.276, 4.96, 10.012], [0.422, 9.018, 10.765], [2.336, 8.826, 7.317], [7.294, 10.331, 9.484], [1.663, 3.285, 9.982], [7.77, 0.373, 6.419], [4.191, 5.452, 5.947], [7.062, 3.212, 11.946], [1.474, 7.513, 7.793], [4.973, 1.798, 12.34], [8.383, 5.905, 6.24], [7.542, 0.557, 8.015], [5.347, 9.317, 7.767], [9.937, 8.491, 6.03], [5.214, 8.133, 8.882], [2.143, 9.734, 5.956], [0.336, 3.676, 12.082], [4.909, 8.153, 12.608], [4.141, 7.991, 10.026], [9.955, 10.235, 11.165], [5.153, 6.782, 7.966], [8.458, 3.424, 8.106], [2.392, 1.891, 12.065], [2.932, 2.97, 9.02], [3.755, 10.24, 11.296], [5.375, 6.476, 6.369], [6.947, 2.624, 19.004], [8.534, 5.994, 7.866], [2.456, 7.973, 11.877], [9.028, 3.075, 6.608], [7.215, 0.65, 12.919], [9.864, 4.838, 9.872], [8.937, 9.77, 6.12], [0.502, 6.388, 11.625], [9.098, 7.178, 5.494], [3.725, 9.862, 5.515], [1.899, 6.135, 7.013], [8.759, 10.14, 10.11], [8.52, 4.809, 8.976], [6.19, 7.31, 13.167], [2.922, 4.879, 6.774], [5.168, 9.394, 6.138], [10.449, 7.977, 7.485], [8.02, 9.813, 13.408], [0.84, 8.941, 5.251], [6.571, 8.83, 9.651], [0.143, 1.208, 10.999], [9.47, 9.984, 12.689], [1.095, 2.489, 11.287], [6.382, 10.398, 5.705], [2.355, 1.893, 7.967], [1.219, 7.632, 10.889], [3.978, 2.148, 9.954], [6.526, 1.669, 11.886], [8.192, 1.866, 5.911], [3.767, 1.363, 11.382], [2.261, 3.598, 5.983], [1.618, 7.21, 9.372], [8.988, 4.465, 5.756], [10.163, 5.026, 11.463], [7.291, 4.801, 11.641], [3.948, 2.478, 24.323], [7.915, 7.509, 16.984], [2.66, 4.231, 24.693], [6.287, 6.381, 16.627], [1.283, 4.23, 23.224], [0.161, 9.48, 22.927], [7.941, 5.973, 22.733], [7.935, 9.475, 22.732], [6.005, 6.863, 14.712], [3.945, 9.478, 24.324], [7.096, 9.334, 19.08], [5.414, 5.979, 22.926], [5.099, 7.728, 24.745], [4.573, 9.823, 19.911], [2.687, 9.478, 22.741], [5.502, 4.105, 19.191], [3.596, 9.676, 14.965], [0.212, 0.486, 18.814], [0.407, 5.454, 14.683], [7.905, 7.727, 24.685], [4.429, 2.185, 19.516], [1.597, 10.137, 13.883], [1.282, 7.731, 23.225], [6.491, 6.072, 19.158], [2.654, 0.728, 24.695], [2.623, 9.341, 20.48], [1.458, 7.742, 21.12], [3.951, 5.978, 24.321], [9.091, 7.474, 20.198], [6.534, 4.23, 23.218], [1.866, 9.721, 18.705], [10.346, 7.731, 24.748], [5.101, 4.229, 24.746], [2.657, 7.731, 24.697], [1.36, 5.367, 18.85], [1.483, 4.186, 21.204], [9.194, 9.478, 24.316], [2.691, 5.982, 22.74], [0.163, 2.481, 22.927], [5.41, 9.481, 22.928], [3.834, 4.572, 20.247], [9.196, 2.48, 24.317], [5.505, 7.951, 19.438], [7.734, 9.552, 16.919], [5.097, 0.73, 24.748], [2.712, 2.694, 20.542], [7.904, 0.731, 24.681], [10.344, 0.729, 24.745], [5.917, 0.773, 19.182], [1.697, 3.113, 18.784], [7.907, 4.232, 24.694], [7.107, 0.73, 20.943], [6.527, 0.73, 23.216], [7.937, 2.487, 22.733], [7.923, 5.951, 20.645], [0.166, 5.981, 22.932], [10.348, 4.228, 24.747], [9.137, 4.484, 20.355], [1.28, 0.73, 23.223], [9.195, 5.977, 24.319], [3.684, 7.417, 20.025], [10.068, 9.97, 20.323], [6.53, 7.73, 23.215], [5.358, 4.722, 17.33], [2.339, 5.947, 20.578], [1.941, 0.814, 20.9], [6.219, 0.342, 17.296], [2.689, 2.476, 22.741], [8.253, 2.716, 20.566], [5.411, 2.481, 22.928], [8.322, 9.257, 20.682], [6.623, 4.217, 21.082], [1.868, 2.155, 16.03], [9.822, 6.726, 18.137], [2.293, 3.026, 15.411], [9.753, 1.98, 19.617], [0.822, 6.189, 15.469], [1.475, 1.231, 16.625], [9.416, 10.276, 17.566], [4.457, 4.369, 13.917], [5.35, 3.87, 14.461], [1.033, 4.18, 18.343], [8.061, 9.815, 15.0], [8.161, 3.609, 15.876], [3.423, 9.16, 17.296], [3.565, 4.879, 13.38], [5.2, 7.818, 17.439], [7.967, 4.75, 16.065], [2.592, 9.902, 14.413], [0.196, 4.097, 17.452], [6.665, 7.771, 21.158], [1.227, 6.948, 16.257], [8.35, 2.498, 15.678]]}, "structure_after_r2SCAN": {"cell_angstrom": [10.5, 10.5, 30.0], "elements": "O O O O O O O O Si O Si O O O Si O Si O O Si O Si O O Si Si Si O O O Si O O O Si O Si O O O Si O O O O O O O O Si Si Si Si O Si O O O O Si O O Si O Si O Si O O O Si Si Hf O O Hf Hf O O O O Hf O O O O O Hf O Hf O O O O Hf O O Hf O Hf O Hf O O O O O O Hf O O O O Hf Hf Hf O Hf O O Hf O O O Hf O Hf O O O Hf Hf O O Hf O Hf O O O Hf O Hf O C Ag O O C O O C O C O C Ag O O O C O O O O", "tags": "001010101101101100101000000111100101010101101000101000101111001110101011212122221212212111121121211212122211222212112122112122122122112111121211111111111111111111111", "positions_angstrom": [[5.346, 7.885, 5.57], [6.791, 5.822, 5.971], [7.413, 8.5, 12.865], [0.037, 2.566, 6.786], [6.322, 6.022, 12.252], [3.437, 4.273, 8.205], [8.722, 5.166, 12.233], [1.665, 0.792, 5.818], [3.839, 8.645, 11.498], [6.54, 0.987, 10.377], [1.586, 2.216, 6.58], [7.27, 5.012, 9.988], [0.536, 9.184, 10.678], [2.336, 8.826, 7.317], [7.291, 10.334, 9.478], [1.669, 3.326, 9.963], [7.77, 0.373, 6.419], [4.191, 5.452, 5.947], [6.933, 3.285, 11.879], [1.474, 7.513, 7.793], [4.953, 1.751, 12.346], [8.383, 5.905, 6.24], [7.542, 0.557, 8.015], [5.347, 9.317, 7.767], [9.937, 8.491, 6.03], [5.214, 8.133, 8.882], [2.143, 9.734, 5.956], [0.415, 3.817, 12.085], [4.887, 8.205, 12.622], [4.146, 8.013, 10.032], [9.988, 10.329, 11.107], [5.153, 6.782, 7.966], [8.458, 3.424, 8.106], [2.362, 1.928, 12.063], [2.932, 2.97, 9.02], [3.673, 10.246, 11.304], [5.375, 6.476, 6.369], [7.361, 3.131, 18.938], [8.534, 5.994, 7.866], [2.43, 7.961, 11.874], [9.028, 3.075, 6.608], [7.305, 0.774, 12.848], [9.855, 4.835, 9.88], [8.937, 9.77, 6.12], [0.334, 6.553, 11.575], [9.098, 7.178, 5.494], [3.725, 9.862, 5.515], [1.899, 6.135, 7.013], [8.767, 10.168, 10.088], [8.52, 4.809, 8.976], [6.225, 7.419, 13.13], [2.922, 4.879, 6.774], [5.168, 9.394, 6.138], [10.449, 7.977, 7.485], [8.077, 9.923, 13.335], [0.84, 8.941, 5.251], [6.58, 8.827, 9.641], [0.08, 1.347, 10.983], [9.528, 10.01, 12.617], [1.09, 2.581, 11.284], [6.382, 10.398, 5.705], [2.355, 1.893, 7.967], [1.187, 7.723, 10.86], [3.96, 2.144, 9.964], [6.496, 1.715, 11.839], [8.192, 1.866, 5.911], [3.727, 1.366, 11.39], [2.261, 3.598, 5.983], [1.61, 7.228, 9.373], [8.988, 4.465, 5.756], [10.137, 5.105, 11.46], [7.257, 4.859, 11.614], [4.422, 3.017, 24.25], [8.212, 7.893, 16.919], [3.132, 4.77, 24.62], [6.575, 6.768, 16.615], [1.756, 4.769, 23.15], [0.634, 10.02, 22.854], [8.414, 6.512, 22.66], [8.408, 10.014, 22.659], [6.145, 7.004, 14.687], [4.418, 10.017, 24.251], [7.471, 9.834, 19.003], [5.887, 6.518, 22.853], [5.572, 8.267, 24.672], [4.982, 10.345, 19.829], [3.16, 10.018, 22.668], [5.898, 4.583, 19.196], [3.485, 9.965, 14.873], [0.516, 0.901, 18.688], [0.58, 5.843, 14.465], [8.378, 8.266, 24.612], [4.829, 2.7, 19.459], [1.37, 10.387, 14.009], [1.755, 8.27, 23.152], [6.88, 6.566, 19.086], [3.127, 1.268, 24.622], [3.051, 9.902, 20.419], [1.896, 8.294, 21.056], [4.424, 6.517, 24.248], [9.481, 7.993, 20.05], [7.007, 4.769, 23.145], [2.247, 10.272, 18.648], [10.819, 8.27, 24.676], [5.574, 4.768, 24.673], [3.13, 8.27, 24.624], [1.915, 6.003, 18.752], [1.888, 4.732, 21.115], [9.667, 10.017, 24.243], [3.164, 6.521, 22.667], [0.636, 3.02, 22.854], [5.883, 10.02, 22.855], [4.268, 5.078, 20.281], [9.668, 3.019, 24.244], [5.916, 8.453, 19.372], [8.019, 9.944, 16.864], [5.57, 1.269, 24.675], [3.107, 3.239, 20.454], [8.377, 1.27, 24.608], [10.817, 1.268, 24.672], [6.318, 1.286, 19.102], [2.185, 3.762, 18.646], [8.38, 4.771, 24.621], [7.548, 1.246, 20.857], [7.0, 1.269, 23.143], [8.41, 3.026, 22.66], [8.359, 6.468, 20.556], [0.639, 6.52, 22.859], [10.821, 4.767, 24.674], [9.56, 4.996, 20.231], [1.753, 1.269, 23.15], [9.668, 6.516, 24.246], [4.122, 7.95, 20.002], [10.439, 10.523, 20.295], [7.002, 8.269, 23.142], [5.652, 5.152, 17.336], [2.787, 6.5, 20.541], [2.363, 1.354, 20.856], [6.588, 0.833, 17.228], [3.162, 3.015, 22.668], [8.706, 3.218, 20.456], [5.884, 3.02, 22.855], [8.714, 9.76, 20.604], [7.082, 4.731, 21.016], [1.953, 2.718, 16.091], [10.057, 6.952, 17.904], [2.456, 3.571, 15.508], [10.158, 2.498, 19.399], [1.043, 6.672, 15.124], [1.471, 1.792, 16.621], [9.743, 10.627, 17.455], [4.712, 4.295, 13.936], [5.586, 3.833, 14.546], [1.532, 4.839, 18.264], [8.171, 9.994, 14.914], [8.573, 3.974, 15.966], [3.599, 9.298, 17.262], [3.839, 4.762, 13.328], [5.554, 8.291, 17.368], [8.288, 5.1, 16.12], [2.422, 10.171, 14.435], [0.614, 4.804, 17.43], [7.085, 8.284, 21.083], [1.499, 7.517, 15.787], [8.876, 2.878, 15.795]]}, "run_times": ["melt and quench of 2 cells with the learned potential PET-MAD, 64 runs (165 atoms): 2,186 to 5,695 s each on 4 vCPUs (AMD EPYC, Intel Xeon).", "r²SCAN relaxation, 126 runs (165 atoms): 220 to 1,682 s each on 16 vCPUs (AMD EPYC, Intel Xeon).", "HSE06 single point, 4 runs (165 atoms): 579 to 944 s each on 16 vCPUs (AMD EPYC, Intel Xeon)."]}